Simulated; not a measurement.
{"formula": "Li3LaAs2", "space_group": "P-3m1", "property": "phonon spectrum", "method": {"name": "harmonic phonons by finite displacements in r²SCAN", "program": "The DFT code for the forces and phonopy 4.13 for the interpolation, with our own scripts for the force constants and sums", "known_error": "In our tests of r²SCAN on insulators without moments, the highest optical frequency at Γ, without any longitudinal shift, was typically 1.3% from the measured one (91 crystals) and the entropy at 298 K 1.2% (62), with nine in ten within about 6 and 4%, but one soft polar mode was 30% too low."}, "notes": ["The force constants are from frozen waves at 8 distinct wavevectors, on a superlattice that is at least 14 Å across.", "The LO–TO splitting is from Born charges and ε∞ found by perturbation theory with r²SCAN.", "The optical frequencies at Γ are without the shift of the longitudinal modes.", "The sums over the modes are given whether or not the crystal survives to each temperature, and leave out anharmonicity and thermal expansion.", "An instability between the calculated wavevectors could be missed, as could a weak one to a uniform strain.", "The Debye temperature is that of a Debye spectrum with the same mean frequency, and can lie far from the usual one, which rests on the sound waves.", "The dispersion's lines are in the reciprocal axes of the conventional cell, and run from Γ up to the wave that doubles the primitive cell. A point with * is interpolated, which is least sure for the lowest branches, and can make a real mode imaginary. At ζ = 0 the longitudinal modes have their shift for that direction."], "structure": {"cell": {"a": 4.348, "c": 7.061}, "sites": [["Li", "1a", 0, 0, 0], ["Li", "2d", "1/3", "2/3", 0.1385], ["La", "1b", 0, 0, 0.5], ["As", "2d", "1/3", "2/3", 0.7608]], "relaxed_in": "r²SCAN", "starting_structure": "a calculated one from the Materials Project"}, "values": {"has_imaginary_modes": false, "highest_frequency_cm-1": 433, "optical_frequencies_at_gamma_cm-1": [106, 106, 116, 116, 124, 167, 197, 197, 271, 324, 339, 385, 385, 410, 410], "highest_longitudinal_frequency_at_gamma_cm-1": 412, "frequencies_at_zone_boundary_cm-1": {"A": [52, 52, 93, 93, 98, 118, 118, 128, 193, 200, 200, 270, 330, 368, 385, 385, 411, 411], "M": [84, 89, 101, 117, 119, 130, 130, 148, 169, 194, 209, 228, 317, 345, 369, 393, 422, 424], "L": [87, 90, 105, 106, 114, 116, 144, 160, 161, 195, 205, 223, 321, 349, 369, 400, 422, 424]}, "dispersion_cm-1": {"(ζ, 0, 0)": {"ζ = 0": [0, 0, 0, 106, 116, 116, 124, 126, 167, 197, 260, 271, 324, 339, 385, 385, 410, 412], "ζ = 1/8*": [32, 36, 56, 108, 115, 116, 125, 138, 164, 197, 250, 263, 329, 331, 382, 391, 411, 413], "ζ = 1/4": [59, 64, 93, 106, 117, 123, 129, 155, 158, 196, 226, 248, 322, 338, 375, 392, 417, 418], "ζ = 3/8*": [78, 82, 101, 113, 120, 124, 139, 143, 168, 195, 212, 234, 318, 343, 370, 392, 421, 423], "ζ = 1/2": [84, 89, 101, 117, 119, 130, 130, 148, 169, 194, 209, 228, 317, 345, 369, 393, 422, 424]}, "(ζ, ζ, 0)": {"ζ = 0": [0, 0, 0, 106, 116, 116, 124, 126, 167, 197, 260, 271, 324, 339, 385, 385, 410, 412], "ζ = 1/6*": [57, 78, 99, 117, 118, 126, 131, 150, 159, 192, 230, 235, 320, 335, 386, 387, 408, 425], "ζ = 1/4": [75, 96, 116, 118, 128, 128, 137, 141, 166, 192, 215, 223, 319, 330, 385, 385, 415, 427], "ζ = 1/3*": [80, 107, 107, 124, 127, 127, 145, 145, 165, 200, 200, 220, 323, 323, 384, 385, 422, 422], "ζ = 1/2": [84, 89, 101, 117, 119, 130, 130, 148, 169, 194, 209, 228, 317, 345, 369, 393, 422, 424]}, "(0, 0, ζ)": {"ζ = 0": [0, 0, 0, 106, 106, 116, 116, 167, 183, 197, 197, 273, 324, 373, 385, 385, 410, 410], "ζ = 1/8*": [18, 18, 30, 105, 105, 116, 116, 163, 186, 198, 198, 273, 325, 372, 385, 385, 410, 410], "ζ = 1/4*": [34, 34, 59, 101, 101, 117, 117, 152, 190, 199, 199, 272, 327, 371, 385, 385, 410, 410], "ζ = 3/8*": [47, 47, 85, 96, 96, 117, 117, 138, 192, 200, 200, 270, 329, 369, 385, 385, 410, 410], "ζ = 1/2": [52, 52, 93, 93, 98, 118, 118, 128, 193, 200, 200, 270, 330, 368, 385, 385, 411, 411]}}, "density_of_states": {"bin_width_cm-1": 25, "percent_of_modes": [0, 1, 3, 10, 16, 13, 7, 6, 6, 4, 1, 0, 4, 7, 1, 10, 8, 3]}, "mean_frequency_cm-1": 220, "mean_frequency_by_element_cm-1": {"Li": 315, "La": 106, "As": 135}, "debye_temperature_of_the_mean_frequency_K": 423, "widest_gap_cm-1": 44, "branch_groups": [{"branches": 12, "range_cm-1": [0, 273], "kinetic_energy_percent": {"As": 49, "Li": 26, "La": 25}}, {"branches": 4, "range_cm-1": [317, 400], "kinetic_energy_percent": {"Li": 98}}, {"branches": 2, "range_cm-1": [406, 433], "kinetic_energy_percent": {"Li": 99}}], "zero_point_energy_meV_per_atom": 41.0, "vibrational_free_energy_meV_per_atom": {"50 K": 41, "100 K": 38, "200 K": 22, "298 K": -3, "600 K": -122, "1000 K": -337}, "vibrational_entropy_J_per_K_mol_atoms": {"50 K": 2.5, "100 K": 9.0, "200 K": 20.4, "298 K": 28.9, "600 K": 45.3, "1000 K": 57.8}, "isochoric_heat_capacity_J_per_K_mol_atoms": {"50 K": 5.8, "100 K": 13.0, "200 K": 19.8, "298 K": 22.3, "600 K": 24.2, "1000 K": 24.7}, "isochoric_specific_heat_at_298_K_J_per_g_K": 0.432, "mean_on_site_force_constant_N_per_m": {"Li": 44, "La": 105, "As": 90}, "rms_displacement_along_one_axis_at_298_K_Å": {"Li": 0.14, "La": 0.082, "As": 0.088}, "rms_displacement_along_one_axis_at_0_K_Å": {"Li": 0.094, "La": 0.036, "As": 0.043}, "rms_displacement_by_axis_at_298_K_Å": {"Li": {"c": 0.141, "perpendicular to c": 0.139}, "La": {"c": 0.083, "perpendicular to c": 0.082}, "As": {"c": 0.089, "perpendicular to c": 0.087}}}, "ground_state": {"method": "r²SCAN", "program": "dft", "energy_above_hull_meV_per_atom": 0, "magnetic_order": "none"}, "notes_on_the_results": {"notes": ["The zone's boundary is listed only where a wave doubles the cell. The softest mode there has 65% of its kinetic energy on La and 34% on As, and moves the atoms mostly perpendicular to c. La moves furthest.", "The remaining notes are on the crystal's structure and ground state.", "At its size, the gap in r²SCAN is typically 20 to 40% too narrow, by our tests, and can be under half the real one."]}, "run_times": {"this_property": ["r²SCAN single point (6 atoms, 576 k-points): 12 s on 4 vCPUs (AMD EPYC).", "r²SCAN single point, 49 runs: from 7 s (6 atoms, 576 k-points) to 59 s (24 atoms, 144 k-points) on 16 vCPUs (AMD EPYC), summing to 23 min.", "r²SCAN DFPT permittivity and Born charges with their ground state (6 atoms, 240 k-points, 756-point k-mesh for the density and further k-points of its own for the field's response): 28 s on 16 vCPUs (AMD EPYC).", "phonopy, phonon spectrum and thermal properties from given force constants (6 atoms): 2 s on 4 vCPUs (AMD EPYC).", "phonopy, phonon density of states from given force constants (6 atoms): 2 s on 4 vCPUs (AMD EPYC).", "phonopy, phonon dispersion from given force constants (6 atoms): 2 s on 4 vCPUs (AMD EPYC).", "Together these used 6.3 vCPU-hours."]}}